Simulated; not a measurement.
{"formula": "Rb3Ag2PdCl9", "space_group": "P-3m1", "property": "electric field gradients and quadrupole couplings", "method": {"name": "r²SCAN+rVV10", "program": "dft", "known_error": "In our tests on 74 crystals, 83 quadrupole couplings of various elements lay typically 10% from the measured ones, and within 25% four times in five, though small ones can be far off."}, "notes": ["The gradients are for atoms at rest. Vzz is the tensor's principal value of largest size. A coupling is the size of eQVzz/h, for the isotope's tabulated quadrupole moment Q (Stone, IAEA, INDC(NDS)-0833, 2021). A site's number counts its element's sites in the structure's order.", "The remaining notes are on the crystal's structure and ground state.", "r²SCAN+rVV10 puts Cu's and Ag's filled d levels too high, so such a compound's gap is typically 1 to 2 eV too narrow, and can close."], "caution": "Some of these results are doubtful; see the notes after them.", "structure": {"cell": {"a": 7.112, "c": 8.658}, "sites": [["Rb", "1a", 0, 0, 0], ["Rb", "2d", "1/3", "2/3", 0.3205], ["Ag", "2d", "1/3", "2/3", 0.8268], ["Pd", "1b", 0, 0, 0.5], ["Cl", "3e", 0.5, 0, 0], ["Cl", "6i", 0.16, 0.84, 0.6581]], "relaxed_in": "r²SCAN+rVV10", "starting_structure": "a calculated one from the Alexandria database"}, "values": {"sites": {"Rb1": {"Vzz_1e21_V_per_m2": 0.76, "asymmetry": 0.0, "isotope": "87Rb", "quadrupole_coupling_size_MHz": 2.44, "highest_NQR_line_MHz": 1.22}, "Rb2": {"Vzz_1e21_V_per_m2": -0.58, "asymmetry": 0.0, "isotope": "87Rb", "quadrupole_coupling_size_MHz": 1.87, "highest_NQR_line_MHz": 0.937}, "Ag": {"Vzz_1e21_V_per_m2": 0.6, "asymmetry": 0.0}, "Pd": {"Vzz_1e21_V_per_m2": null}, "Cl1": {"Vzz_1e21_V_per_m2": 15.9, "asymmetry": 0.01, "Vzz_axis": "towards a neighbouring Ag", "isotope": "35Cl", "quadrupole_coupling_size_MHz": 31.5, "highest_NQR_line_MHz": 15.7}, "Cl2": {"Vzz_1e21_V_per_m2": 24.5, "asymmetry": 0.0, "Vzz_axis": "along its bonds to Ag and Pd", "isotope": "35Cl", "quadrupole_coupling_size_MHz": 48.5, "highest_NQR_line_MHz": 24.2}}}, "ground_state": {"method": "r²SCAN+rVV10", "program": "dft", "energy_above_hull_meV_per_atom": 0, "magnetic_order": "none"}, "notes_on_the_results": {"notes": ["In 10²¹ V/m², Vzz comes out as −0.1 (asymmetry 0.00) at Pd. That isn't given as a value, since it's what is left of large parts that cancel, on which our codes have disagreed.", "By Löwdin's projections, Cl1's p orbital along the axis of Vzz holds 1.72 electrons, and the two across it 1.96 each on average; Cl2's p orbital along the axis of Vzz holds 1.58 electrons, and the two across it 1.97 each on average. These counts move charge from anions to cations, so they compare only between sites with like neighbours, and to about 0.03 electron. In our tests such counts followed large changes of a gradient, but not always those of about 10%.", "At Rb1, Rb2 and Ag, a coarser mesh of k-points may change the gradient by up to a quarter, or by 0.04 × 10²¹ V/m² where it is small."]}, "run_times": {"this_property": ["r²SCAN+rVV10 single point with electric field gradients, 2 runs (15 atoms): 19 s (486 k-points) and 22 s (288 k-points) on 16 vCPUs (Intel Xeon).", "r²SCAN+rVV10 single point (15 atoms, 288 k-points): 21 s on 16 vCPUs (Intel Xeon).", "Together these used 17 vCPU-minutes."]}}